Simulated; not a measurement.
{"formula": "TiCoSn", "space_group": "Pnma", "property": "magnetocrystalline anisotropy and orbital moments", "method": {"name": "r²SCAN with spin–orbit coupling, in the projected form, by second variation, summed by tetrahedra, without the spins' canting", "program": "dft", "known_error": "On 20 ferromagnetic metals in our tests, given their measured structures and orders, it had the measured easy direction for 16 and the anisotropy constant within a factor of two for 10, but another order can reverse its sign. r²SCAN has no unique form for spins that can tilt. On 60 random magnets with small cells, in the DFT code but with smearing, older PAW data and coarser k-meshes, the spin–orbit part in its multicollinear form, which we trust less, differed from the projected form's by a median of 21%, and had the other sign for 6."}, "notes": ["The anisotropy is for 0 K, and includes the dipolar energy. We haven't tested the orbital moments against measurements.", "The remaining notes are on the crystal's structure and ground state.", "r²SCAN puts the magnetic metals Cr, Fe and Co too low in energy beside many of their compounds, so one that has been made can seem unstable, most of all where that element is among its competing phases.", "r²SCAN can give a metal moments that are too large, or that the real one lacks, and can choose the wrong order."], "caution": "The crystal's structure or ground state is in some doubt; see the notes after the results.", "structure": {"cell": {"a": 6.384, "b": 4.248, "c": 7.348}, "sites": [["Ti", "4c", 0.0001, 0.25, 0.2499], ["Co", "4c", 0.1372, 0.25, 0.5721], ["Sn", "4c", 0.233, 0.25, 0.9121]], "relaxed_in": "r²SCAN", "starting_structure": "a guess, made by putting other elements into a known structure and scaling its cell"}, "values": {"anisotropy_constant_MJ_per_m3": 0.22, "anisotropy_energy_meV_per_magnetic_atom": 0.07, "easy_axis": "b", "hard_axis": "a", "direction_is_clear_of_the_k_point_error": true, "orbital_moments_μB": {"spins along b": {"Ti": -0.002, "Co": 0.066}, "spins along c": {"Ti": -0.002, "Co": 0.063}}}, "ground_state": {"method": "r²SCAN", "program": "dft", "energy_above_hull_meV_per_atom": 122, "magnetic_order": "antiferromagnetic"}, "notes_on_the_results": {"notes": ["In the calculated order, spins are parallel out to 2.95 Å, and opposed in all of the Co–Co pairs at 4.13 Å and in none at 4.25 Å. The real crystal's pattern can be another.", "Spin–orbit coupling is added to the collinear state by second variation. In r²SCAN the spin moments within atomic spheres are Ti ±0.04, Co ±1.38 μB.", "The easiest direction is b. Spins along c cost 0.070 meV per magnetic atom more, and along a, the hardest, 0.092. The barrier between the first two is K = 0.225 MJ/m³, to within about 0.022 from the k-points and how they are summed.", "In meV per magnetic atom, the energy along c less that along b is made of +0.067 from spin–orbit coupling in second variation with smearing, −0.008 from removing the smearing and +0.011 from the dipolar fields between the atoms (without a sample's shape). Half the change in each element's spin–orbit energy is Ti +0.011, Co +0.072, Sn −0.017. That splits what two elements cause together equally between them, and would add up to the first part if second order were exact.", "Orbital moments are means over a site's atoms, projected on orthogonalised (Löwdin) atomic orbitals, in second variation, and positive where parallel to the atom's spin.", "The dipolar part is summed over the spin density of the run without spin–orbit coupling. It leaves out each atom's field on itself, taking an atom to be all the points that lie nearest to it.", "In its projected form, r²SCAN sees the spin density only along the direction that is being tested, so a tilt of the spins away from that direction has no exchange field. Symmetry lets the spins cant when they lie along some of these directions. The projected form leaves out the energy of that canting, which can exceed the whole anisotropy, and reverse its sign.", "The finest k-mesh has 2,000 points. The directions' energies are summed on it by tetrahedra, which have no smearing but converge more slowly with the k-mesh. The density, the spin and orbital moments and the elements' shares have a Gaussian smearing of 0.1 eV. The PAW data and the cutoff, of 561 eV, are the defaults of the DFT code.", "The remaining notes are on the crystal's structure and ground state.", "The crystal's relaxation moved far from the starting structure.", "Another structure of this formula, one from the Materials Project in space group F-43m, lies 33 meV per atom below the crystal."]}, "run_times": {"this_property": ["r²SCAN single point (12 atoms, 250 k-points, spin-polarised): 60 s on 8 vCPUs (Intel Xeon).", "NumPy and SciPy, dipolar sum over the spin density: 8 s on 8 vCPUs (Intel Xeon).", "r²SCAN single point with force-theorem magnetic anisotropy, continued from the converged state (12 atoms, 250 k-points, 2,000-point k-mesh for the non-self-consistent bands, spin-polarised): 10 min on 8 vCPUs (Intel Xeon).", "Together these used 89 vCPU-minutes."]}}